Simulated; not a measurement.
{"formula": "Cs3RhCl7", "space_group": "P4/mbm", "property": "altermagnetism and spin splitting", "method": {"name": "r²SCAN+rVV10", "program": "dft", "known_error": "Its classing of a given order agreed with a second analysis for all 137 antiferromagnets in our tests, so it is as sure as the calculated order and structure."}, "notes": ["These values belong to the calculated collinear order, which may well not be the real one, and another order would have others.", "In the calculated order, spins are opposed in half of the Rh–Rh pairs at 6.94 Å and in all at 7.09 Å. The real crystal's pattern can be another.", "The remaining notes are on the crystal's structure and ground state.", "Without a U, the gap in r²SCAN+rVV10 of a compound with moments on an open d shell can be several times too narrow.", "r²SCAN+rVV10 can choose the wrong magnetic order, or give one to a crystal that really has none."], "caution": "The crystal's structure or ground state is in some doubt; see the notes after the results.", "values": {"is_altermagnet": false, "largest_spin_moment_within_a_sphere_μB": 0.58, "best_other_order_less_best_altermagnet_meV_per_magnetic_atom": -4.5}, "structure": {"cell": {"a": 9.82, "c": 7.085}, "sites": [["Cs", "2a", 0, 0, 0], ["Cs", "4h", 0.1793, 0.6793, 0.5], ["Rh", "2d", 0, 0.5, 0], ["Cl", "2b", 0, 0, 0.5], ["Cl", "4g", 0.1692, 0.6692, 0], ["Cl", "8k", 0.3824, 0.8824, 0.23]], "relaxed_in": "r²SCAN+rVV10", "starting_structure": "a calculated one from the Alexandria database"}, "ground_state": {"method": "r²SCAN+rVV10", "program": "dft", "energy_above_hull_meV_per_atom": 32, "magnetic_order": "antiferromagnetic"}, "notes_on_the_results": {"notes": ["It isn't an altermagnet, since a translation takes one spin's atoms to the other's, which makes the two spins' bands the same at every k-point. Of the orders that were searched, the best altermagnet lies 4.5 meV per Rh higher. That compares the best order of each sort on the structure and k-points of the search's rougher runs, and so leaves out what each gains by relaxing.", "The remaining notes are on the crystal's structure and ground state.", "The ground state leaves out spin–orbit coupling, which is strong on Rh, and can change or remove the moments, and with them the order and any gap."]}}